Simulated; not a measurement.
{"formula": "Rb3Ce3ThSe8", "space_group": "R-3m", "property": "electric field gradients and quadrupole couplings", "method": {"name": "r²SCAN+rVV10", "program": "dft", "known_error": "In our tests on 74 crystals, none a known magnet or with a U, 83 quadrupole couplings lay typically 10% from the measured ones, but small ones can be far off, and in four salts with nearly degenerate d orbitals Fe's Mössbauer splittings were mostly 1.6 to 3 times too large."}, "notes": ["The gradients are for atoms at rest. Vzz is the tensor's principal value of largest size. A coupling is the size of eQVzz/h, for the isotope's tabulated quadrupole moment Q (Stone, IAEA, INDC(NDS)-0833, 2021). A site's number counts its element's sites in the structure's order.", "Spin–orbit coupling is left out, which can move the gradients at and beside Ce and Th. In our tests it moved some heavy elements' by next to nothing, and Bi's in Bi₂Se₃ by over half.", "We haven't compared a gradient at Th with measurement, so the known error doesn't cover it.", "The gradients are those of the magnetic state, whose order, uneven filling of the orbitals or slight distortion can give a site a gradient or an asymmetry that the structure's symmetry forbids. Where it makes a site's atoms differ, the largest is given. An NQR line leaves out the hyperfine field of that order, which would split it.", "The remaining notes are on the crystal's structure and ground state.", "r²SCAN leaves the 4f electron of trivalent Ce at the Fermi level, which can make an insulator a metal. A partly filled 4f shell has several states in r²SCAN, and a calculation can end in one that is up to 0.1 eV per atom above the lowest.", "r²SCAN+rVV10 can choose the wrong magnetic order, or give one to a crystal that really has none."], "caution": "Some of these results are doubtful; see the notes after them.", "values": {"sites": {"Rb": {"Vzz_1e21_V_per_m2": -3.91, "asymmetry": 0.37, "Vzz_axis": "along c", "isotope": "87Rb", "quadrupole_coupling_size_MHz": 12.6, "highest_NQR_line_MHz": 6.45}, "Ce": {"Vzz_1e21_V_per_m2": null}, "Th": {"Vzz_1e21_V_per_m2": 12.6, "asymmetry": 0.0, "isotope": "229Th", "quadrupole_coupling_size_MHz": 944, "highest_NQR_line_MHz": 283}, "Se1": {"Vzz_1e21_V_per_m2": 1.19, "asymmetry": 0.01}, "Se2": {"Vzz_1e21_V_per_m2": -1.51, "asymmetry": 0.92}}}, "structure": {"cell": {"a": 8.718, "c": 23.907}, "sites": [["Rb", "9d", 0.5, 0, 0.5], ["Ce", "9e", 0.5, 0, 0], ["Th", "3a", 0, 0, 0], ["Se", "6c", 0, 0, 0.2662], ["Se", "18h", 0.1631, 0.8369, 0.0659]], "relaxed_in": "r²SCAN+rVV10", "starting_structure": "a calculated one from the Alexandria database"}, "ground_state": {"method": "r²SCAN+rVV10", "program": "dft", "energy_above_hull_meV_per_atom": 22, "magnetic_order": "ferrimagnetic", "kind_of_order_is_decided_in_this_method": false}, "notes_on_the_results": {"notes": ["In 10²¹ V/m², Vzz comes out as +4.23 (asymmetry 0.09) at Ce. That isn't given as a value, since the f shell may be partly filled, and this calculation can't be relied on for which of its orbitals are filled.", "Where the asymmetry is near 1, Vzz's sign and axis say little.", "The remaining notes are on the crystal's structure and ground state.", "The magnetic order is undecided, since the lowest states are too close to rank with confidence.", "Beside the open 4f shell of trivalent Ce, the gap in r²SCAN+rVV10 usually opens at the 4f levels, and one of this size was typically a third of HSE06's in our tests."]}, "run_times": {"this_property": ["r²SCAN+rVV10 single point with electric field gradients (15 atoms, 108 k-points, spin-polarised): 3.7 min on 16 vCPUs (Intel Xeon)."]}}